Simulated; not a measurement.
{"film": "amorphous In–Zn oxide (In:Zn = 2:1)", "defect": "an oxygen vacancy", "method": "Plane-wave PAW DFT in VASP 6.6.1, with the potentials In_d, Ga_d_GW, Zn, O and H, at 450 eV, in a periodic amorphous cell of about 72 metal atoms, made self-consistent at the one k-point (¼, ¼, ¼). Each run begins with a rough one in PBEsol, which in a charged cell gives a BRMIX warning, as it starts from neutral atoms. Every run is a single point at a structure that r²SCAN relaxed in our DFT code, in a cell that a learned potential had quenched. A defect's structure is a minimum from a search about one site. It needn't be the lowest there, nor its charge the stable one. The cell has one defect for about 100 O, and a uniform background cancels any charge. Its O are matched to the perfect film's by the least movement, which also names any vacant site, and a distance from the defect is from the nearest of that site and its H. The O K edge is the absorption of X-rays by one O's 1s electron, in the dipole approximation, as the mean of three polarisations. The cell is made self-consistent, without spin, with a whole 1s electron or half of one taken from that O and from the cell, in the meta-GGA r²SCAN or LAK. With that density held, the empty levels are found at four special k-points. A line's energy is its level, plus the cost in total energy of the whole hole in the same functional, plus one constant for each method, which puts crystalline ZnO's highest peak at 537.6 eV, the median of seven published spectra, which span 1.1 eV. Lines are Gaussians, 1 eV wide at half height, and there are no vibrations or excitations of a second electron. Everything is for 528 to 548 eV. The edge is where the cross-section first reaches 0.25 Mb, the mean energy is weighted by it, and a peak is a maximum that stands out by 3% of the highest. An initial-state shift is the depth of r²SCAN's 1s level with no hole, less the mean in the perfect cell. For that, the levels of the half of the atoms that lie furthest from the defect are aligned with the perfect cell's. The O is the hydroxyl's, or at a vacancy the one within 4 Å whose level the vacancy changes most, up or down. It's compared with the O at the same site of the perfect film. A film's spectrum would be the mean over all its O. In, Ga and Zn count as bonded to O within 2.65, 2.35 and 2.5 Å, and to H within 2.45, 2.2 and 2.25, and H to O within 1.3.", "film's_making": "The film is modelled by 8 cubic, periodic and stoichiometric cells of 168 atoms, with no surface and no hydrogen of their own. A learned potential cooled each from a melt, at 30 K/ps from 1,900 to 700 K, at no pressure. Most compositions were cooled more slowly, but those like this one then tend to crystallise. r²SCAN relaxed the cells to zero pressure, though a cube keeps a shear stress of about 1 GPa, and aged them: it put a vacancy (neutral, and +2) or a proton at each O, or a hydride beside each metal atom, relaxed, undid that and relaxed again, and kept any form that was over 0.04 eV lower with no O–O or metal–metal bond. A wider search can still find lower ones. A sputtered or ALD film isn't made so, and its structure may differ.", "known_errors": "At three sites in r²SCAN with a whole hole, a 3×3×3 mesh in place of the four k-points changed the cross-section by 1% on average, and moved the edge and peaks by at most 0.1 eV, though a faint peak can come or go. No larger cell was tried, and no second code has repeated a spectrum.", "lab_check": "Six measured peaks of crystalline β-Ga₂O₃, In₂O₃ and Mg(OH)₂ were compared with our nearest ones. On the scale that we had fixed beforehand, from the highest peaks of ZnO and MgO, r²SCAN's with a whole hole were 1.0 eV off on average, or 30% of the peaks' spacing, which misses our bar of 15%. That matched different peaks of MgO, so after seeing the spectra we set the scale here on ZnO alone. On it the miss is 0.5 eV (15%) with a whole hole in either functional, which is no fresh test. Half a hole does as well on the oxides, but gives no separate first peak in the hydroxide. The heights weren't checked, and we found no measured spectrum of a film like these or of a defect.", "series": "O K edges: oxygen vacancies in amorphous In–Zn oxide (In:Zn = 2:1)", "cell": {"name": "cell 6, site 154", "atoms_with_no_defect": "In48 Zn24 O96", "side_Å": 13.01, "film's_density_g/cm³": 6.48}, "charge": "0", "metals_about_the_vacant_site_in_the_perfect_film": "In3", "atoms_within_4_Å_of_the_defect_or_described_below,_by_their_numbers_in_this_cell,_xyz_in_Å": "the vacant site: 0.00 0.00 0.00; In 2: 0.32 -0.56 -1.58; In 32: -1.18 1.65 -0.52; O 90: -2.64 0.49 0.79; O 159: -0.55 2.35 1.42; O 164: 2.26 1.08 -1.46; O 92: -0.90 -2.52 1.43; O 81: -1.30 -2.02 -2.04; O 108: 1.97 -1.91 -1.93; O 74: 2.89 -1.17 1.46; In 33: -2.66 -1.52 1.57; O 146: -0.12 3.13 -1.59; O 122: 0.36 0.36 -3.47; O 151: -2.20 1.10 -2.55; In 46: -0.84 -3.43 -0.46; O 73: 0.15 -0.90 3.53; In 24: -3.12 -0.73 -1.99; In 28: -2.18 1.60 2.65; Zn 61: 3.30 -0.45 -1.93; In 7: 2.84 -2.71 0.06; In 6: 2.17 -0.44 3.27", "about_this_form": ["In r²SCAN this form's highest filled level lies over the conduction edge or within 0.3 eV of it, so in a larger cell the band may take its electrons."], "O": "atom 122", "is": "the most changed O within 4 Å", "neighbours_(and_how_many_O_each_metal_has)": "Zn at 1.99 Å (4 O), In at 2.09 Å (6 O), In at 2.11 Å (4 O), In at 2.22 Å (6 O)", "from_the_defect_Å": 3.51, "in_the_perfect_film": "Zn at 1.99 Å (4 O), In at 2.03 Å (5 O), In at 2.09 Å (6 O), In at 2.23 Å (6 O)", "moved_from_there_Å": 0.05, "initial-state_shift_in_r²SCAN_eV": -0.25, "of_which_the_change_from_the_perfect_film_eV": -0.32, "absorption_in_the_perfect_film": {"cross-section_in_Mb_at_every_0.5_eV_from_528_eV": {"r²SCAN, whole hole": "0.00 0.00 0.00 0.00 0.00 0.01 0.05 0.12 0.24 0.42 0.60 0.77 0.87 0.79 0.69 0.77 0.87 0.94 0.85 0.71 0.67 0.66 0.69 0.71 0.69 0.60 0.53 0.49 0.47 0.44 0.39 0.35 0.36 0.36 0.35 0.34 0.32 0.32 0.35 0.36 0.34", "r²SCAN, half a hole": "0.00 0.00 0.00 0.00 0.01 0.04 0.09 0.16 0.28 0.40 0.53 0.73 0.84 0.75 0.77 0.86 0.99 1.05 0.95 0.81 0.78 0.80 0.84 0.90 0.86 0.76 0.72 0.68 0.62 0.55 0.48 0.47 0.46 0.44 0.42 0.38 0.37 0.40 0.40 0.38 0.38", "LAK, whole hole": "0.00 0.00 0.00 0.00 0.00 0.02 0.06 0.13 0.26 0.43 0.59 0.74 0.85 0.79 0.73 0.76 0.83 0.88 0.80 0.67 0.63 0.64 0.66 0.68 0.66 0.58 0.51 0.47 0.45 0.43 0.39 0.37 0.37 0.37 0.35 0.33 0.31 0.31 0.34 0.34 0.32"}, "peaks_in_eV_(and_Mb)": {"r²SCAN, whole hole": "534.0 (0.87), 536.5 (0.94), 539.6 (0.72)", "r²SCAN, half a hole": "533.9 (0.84), 536.4 (1.05), 539.5 (0.91)", "LAK, whole hole": "534.0 (0.85), 536.5 (0.88), 539.6 (0.68)"}, "edge_eV": {"r²SCAN, whole hole": 532.02, "r²SCAN, half a hole": 531.88, "LAK, whole hole": 531.98}, "mean_energy_eV": {"r²SCAN, whole hole": 538.71, "r²SCAN, half a hole": 538.96, "LAK, whole hole": 538.69}}, "absorption_with_the_defect": {"cross-section_in_Mb_at_every_0.5_eV_from_528_eV": {"r²SCAN, whole hole": "0.00 0.00 0.00 0.01 0.02 0.06 0.09 0.15 0.22 0.31 0.51 0.71 0.79 0.83 0.93 0.96 0.92 0.84 0.74 0.70 0.70 0.72 0.73 0.78 0.69 0.54 0.46 0.48 0.48 0.41 0.36 0.34 0.35 0.37 0.37 0.34 0.32 0.34 0.34 0.30 0.29", "r²SCAN, half a hole": "0.00 0.00 0.01 0.04 0.06 0.09 0.13 0.19 0.23 0.33 0.51 0.69 0.75 0.88 0.99 1.01 0.99 0.90 0.83 0.83 0.86 0.87 0.96 0.98 0.83 0.70 0.67 0.67 0.59 0.50 0.45 0.44 0.46 0.45 0.41 0.40 0.41 0.40 0.37 0.35 0.34", "LAK, whole hole": "0.00 0.00 0.00 0.01 0.03 0.06 0.10 0.16 0.22 0.31 0.51 0.73 0.82 0.84 0.88 0.89 0.87 0.79 0.70 0.67 0.67 0.69 0.71 0.75 0.66 0.51 0.44 0.46 0.46 0.41 0.37 0.35 0.35 0.37 0.36 0.33 0.32 0.33 0.32 0.28 0.28"}, "peaks_in_eV_(and_Mb)": {"r²SCAN, whole hole": "535.4 (0.97), 539.5 (0.78), 541.7 (0.49), 544.7 (0.38)", "r²SCAN, half a hole": "535.5 (1.01), 539.3 (0.99)", "LAK, whole hole": "535.5 (0.89), 539.5 (0.75), 541.8 (0.47)"}, "edge_eV": {"r²SCAN, whole hole": 532.2, "r²SCAN, half a hole": 532.12, "LAK, whole hole": 532.21}, "mean_energy_eV": {"r²SCAN, whole hole": 538.63, "r²SCAN, half a hole": 538.83, "LAK, whole hole": 538.6}}, "change_from_the_perfect_film_eV": {"edge": {"r²SCAN, whole hole": 0.17, "r²SCAN, half a hole": 0.24, "LAK, whole hole": 0.23}, "mean energy": {"r²SCAN, whole hole": -0.09, "r²SCAN, half a hole": -0.13, "LAK, whole hole": -0.09}}, "run_times": ["r²SCAN ground state, with core levels and field gradients, in VASP, 2 runs (167 to 168 atoms): 589 to 682 s each on 16 vCPUs (AMD EPYC, Intel Xeon).", "r²SCAN single point with a core hole, and its absorption at that density, in VASP, 2 runs (167 to 168 atoms): 1,467 to 1,986 s each on 16 vCPUs (AMD EPYC, Intel Xeon).", "r²SCAN single point with half a core hole, and its absorption at that density, in VASP, 2 runs (167 to 168 atoms): 1,839 to 1,912 s each on 16 vCPUs (AMD EPYC, Intel Xeon).", "LAK single point with a core hole, and its absorption at that density, in VASP, 2 runs (167 to 168 atoms): 2,601 to 2,871 s each on 16 vCPUs (AMD EPYC).", "LAK ground state, with core levels and field gradients, in VASP, 2 runs (167 to 168 atoms): 744 to 850 s each on 16 vCPUs (Intel Xeon)."]}